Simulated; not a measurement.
{"formula": "Ca2Al2O5", "space_group": "Ima2", "property": "point defect", "of": {"defect": "Al on Ca's site"}, "method": {"name": "r²SCAN supercell at one k-point, searched from several starting structures in PBEsol, relaxed in VASP, given its energies by single points in our DFT code, corrected for its size, and set against HSE06's band edges, with VASP's changes of energy in a larger supercell of 216 atoms", "program": "VASP 6.6.1 for the supercells' structures, with our DFT code for their energies, our DFT code for the band edges and the permittivity, and pydefect 0.10.1 for the correction", "known_error": "This sort of defect wasn't checked systematically, but donors' levels deeper than 0.1 eV were 0.4 eV from measured ones on average, and anion vacancies' 0.6 eV; formation energies were 0.5 eV off for Schottky and Frenkel pairs, nearly all in halides, and a like calculation of neutral oxygen vacancies was 0.8 eV off; those tests had no larger supercell. All those tests but the oxygen vacancies' had VASP's energies for the supercells, and not our DFT code's. The cells weren't relaxed again in our DFT code, which would usually change the energies only slightly."}, "notes": ["Charges from +1 to −1 were calculated, in a supercell of 90 atoms whose images lie 11.0 Å apart. There, at one mean-value k-point, away from Γ, VASP relaxed 23 defect structures with PBEsol, and then, with r²SCAN, the best at each charge that the defect held. A relaxation stops, often at its first step in the second functional, once it is predicted to gain under 4 meV more in the first or 8 meV in the second, and that gain is counted. One that runs out of steps may have up to 50 meV left. The size correction (after Kumagai and Oba) uses a static permittivity of 9.8 to 14.3 by axis.", "The remaining notes are on the crystal's structure and ground state.", "The measured crystal that matches it was made under high pressure, and may be only metastable at normal pressure.", "The gap in r²SCAN is typically 20 to 30% too narrow, by our tests."], "caution": "Some of these results are doubtful; see the notes after them.", "structure": {"cell": {"a": 14.374, "b": 5.404, "c": 5.228}, "sites": [["Ca", "8c", 0.1074, 0.0245, 0], ["Al", "4a", 0, 0, 0.4936], ["Al", "4b", 0.25, 0.5744, 0.0427], ["O", "4b", 0.25, 0.6365, 0.3791], ["O", "8c", 0.0104, 0.7477, 0.2447], ["O", "8c", 0.1412, 0.0562, 0.4792]], "relaxed_in": "r²SCAN", "starting_structure": "a measured one from the Crystallography Open Database"}, "values": {"host_band_gap_eV": 5.3, "stable_charges": null, "transition_levels": [{"charges": "+1/0", "above_valence_band_eV": null, "below_conduction_band_eV": null}, {"charges": "0/-1", "above_valence_band_eV": null, "below_conduction_band_eV": null}], "formation_energy_with_fermi_level_at_valence_band_top_eV": {"+1": -1.54, "0": null, "-1": 8.0}, "formation_energy_with_fermi_level_in_mid_gap_eV": 1.11, "growth_for_these_energies": {"favours_the_defect": "most", "chemical_potentials_from_elements_at_0_K_eV": {"Al": -0.09, "Ca": -0.93}, "in_equilibrium_with": ["solid Ca₅Al₆O₁₄ from the Materials Project", "solid Ca₆Al₇O₁₆ from the Materials Project"]}, "opposite_growth": {"chemical_potentials_from_elements_at_0_K_eV": {"Al": -6.8, "Ca": -5.34}, "in_equilibrium_with": ["O₂ gas at 1000 K and 1 bar", "solid CaO from the Materials Project"], "adds_to_formation_energy_eV": 2.29}, "unpaired_electrons": {"+1": 0, "0": 1, "-1": 0}}, "ground_state": {"method": "r²SCAN", "program": "our DFT code", "energy_above_hull_meV_per_atom": 0, "magnetic_order": "none"}, "notes_on_the_results": {"notes": ["Aligned by the mean electrostatic potential, HSE06's valence-band top lies 0.80 eV below r²SCAN's, and its conduction-band bottom 0.18 eV above r²SCAN's, whose gap is 4.33 eV with the supercell's settings. Unless it is said below, a deep level stays put while those edges move, so its depth changes by that edge's shift.", "The formation energies and levels are from single points in our DFT code with r²SCAN, at the same k-point, on the structures that VASP relaxed: the perfect cell's and the defect's at charges of +1, 0 and −1, and also as the trapped electron distorts it. The elements' energies are our DFT code's too, as the chemical potentials are. The structures, the spins, the orbitals that decide which states count, the changes in the larger supercell and the relaxation that follows a capture are VASP's. So are r²SCAN's own gap and band edges above.", "With r²SCAN, VASP also relaxed the states that are stable or nearly so in a larger supercell, of 216 atoms whose images lie 14.4 Å apart, and corrected them likewise. That changed their energies by −0.05 eV at +1, +0.06 eV at 0 with the electron trapped and +0.10 eV at −1. The results include those changes, while the structures, the relaxation that follows a capture and any other state's energy are the first cell's. Counting from the valence-band top, the first cell alone gave (+1/0) at 4.38 eV; (0/−1) unsettled at 5.01 eV. Not all of that is settled. A still larger cell might move (+1/0) by up to as much again, either way.", "The charges' crossing (+1/−1) lies 4.77 eV above the valence-band top.", "At a charge of +1, it has 5 O at 1.83 to 2.03 Å, where Ca had 8 O at 2.32 to 2.77 Å (of which 3 O are now 2.79 to 3.44 Å away), and lies 0.6 Å off the site. At a charge of −1, it has 3 O at 1.94 to 1.98 Å, where Ca had 8 O at 2.32 to 2.77 Å (of which 5 O are now 2.62 to 3.56 Å away), and lies 0.9 Å off the site, and one O atom has moved 0.7 Å away from the defect's site. At a charge of 0 the defect has the localised electron. 43% of its orbital is on one Al, with 36% in all on four O nearby. The Al's 5 bonds to O, of 1.83 to 2.03 Å, change by between −0.10 and +0.78 Å. The Al moves 0.24 Å relative to those neighbours.", "The following capture's numbers are only for information, and aren't settled, since the energy of one of its two charges isn't. At a charge of 0 the defect can capture a hole from the valence-band top, which frees 4.49 eV. The atoms then move, by 4.5 amu^½ Å in mass-weighted distance, and give 2.10 eV to phonons, so the emission peaks at 2.39 eV. Of that relaxation, 0.46 eV is the correction for the cell's size, mostly for the ions' polarisation beyond it. The motion and its forces are only those within the cell. By the forces that set off that motion, the phonons' mean energy is 50 meV, and so the Huang–Rhys factor is 42. That makes the band 0.76 eV wide at half its height in the cold, and 0.88 eV at 300 K. The two states' parabolas cross 0.68 eV up, which is the classical barrier to capture without light. Any error in HSE06's gap passes into these energies.", "At a charge of 0 the electron is loosely trapped. In our tests such ones came out up to 1.1 eV deeper than in HSE06, so that charge's energy and levels aren't settled.", "These numbers aren't settled, and are only for information. The charges that came out stable are +1, 0 and −1. With the Fermi level at the valence-band top, the formation energy came out at 2.96 eV at a charge of 0. A localised carrier's energy is from an orbital of the distorted cell without it, and moves with its band edge from r²SCAN to HSE06. Counted from the valence-band top, the runs put the level (+1/0) at 4.49 eV and the level (0/−1) at 5.04 eV.", "O₂ is taken as no richer than at 1000 K and 1 bar, and all else is at 0 K. With the Fermi level less than 1.54 eV above the valence-band top its energy is below zero, so it would form until it had pushed the Fermi level back.", "Only the nearest neighbours are listed, so longer bonds may be left out. HSE06 often makes so wide a gap too narrow, by a few tenths of an eV or, in the widest, by over 2 eV, so levels may lie further from one edge or both than is given, and one just inside the true gap may be missed. The edges' error also passes into the formation energies of charged states, and of those with a shallow or localised carrier."]}, "run_times": {"this_property": ["Our DFT code, r²SCAN single point, 6 runs: from 12 s (18 atoms, 72 k-points) to 51 s (90 atoms, 1 k-point, spin-polarised) on 4 vCPUs, summing to 2.9 min.", "Our DFT code, HSE06 single point with band energies (18 atoms, 32 k-points, bands at 2 k-points): 44 s on 16 vCPUs (AMD EPYC).", "Our DFT code, r²SCAN single point with band energies, 2 runs (18 atoms, 128 k-points): 16 s (bands at 4 k-points) and 24 s (bands at 15 k-points) on 4 vCPUs.", "Our DFT code, r²SCAN DFPT Γ-point phonons, permittivity and Born charges with their ground state (18 atoms, 72 k-points, further k-points of its own for the field's response): 36 s on 16 vCPUs (AMD EPYC).", "pydefect, finite-size charge corrections, 29 runs: 2 to 4 s each on 4 vCPUs (AMD EPYC), summing to 76 s.", "Its runs, timed or not, include those on the perfect crystal, and any on an element, but not those behind its hull of competing phases."]}}